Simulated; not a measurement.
{"formula": "Sr3In2", "space_group": "C2/c", "property": "optical response and colour of a metal", "method": {"name": "r²SCAN", "program": "dft", "known_error": "In our tests on 21 metals, its reflectance near 633 nm missed the measured one by 4 percentage points in the median, but by 19 to 28 in copper, TiN and AuAl₂, and in an earlier test by 38 in VN."}, "notes": ["The spectrum is that of independent particles, without local fields or spin–orbit coupling. The free electrons' damping isn't calculated, but taken as 0.1 eV. The transitions between bands are smeared by 0.1 eV, and their lifetimes, which would smooth peaks and dips, are left out.", "A reflectance is a flat surface's at normal incidence, and the colour is that of its mirror reflection in daylight. They and ε are means over polarisations. The film is free-standing and has that mean ε, and the sunlight is AM1.5G. The sphere is far smaller than the wavelength, and a value for a range is a mean over photon energy.", "The lowest plasmon is taken as the first energy at which ε₁ rises through zero with an ε₂ under 2, or under 5 if that zero is sharp. The strongest peak of energy loss can lie far higher. Over 8 eV ε₁ often grazes zero, so the plasmon can be many eV wide, and another zero could have counted. Its energy hasn't been tested against measurement."], "structure": {"cell": {"a": 9.345, "b": 9.085, "c": 9.253, "beta": 109.53}, "sites": [["Sr", "4e", 0, 0.1768, 0.25], ["Sr", "8f", 0.2037, 0.4563, 0.9712], ["In", "8f", 0.0975, 0.2107, 0.6554]], "relaxed_in": "r²SCAN", "starting_structure": "a guess, made by putting other elements into another crystal's structure, and relaxing or resizing it with learned potentials"}, "values": {"unscreened_plasma_energy_of_free_electrons_eV": 2.25, "least_unscreened_plasma_energy_over_polarisations_eV": 2.07, "polarisation_of_plasmon_and_onset": "in the direction in which the crystal conducts best", "lowest_plasmon_eV": 9.99, "interband_onset_eV": null, "reflectance_percent": {"450 nm": 44, "550 nm": 52, "633 nm": 57, "650 nm": 57}, "permittivity_at_633_nm": {"ε1": -5.4, "ε2": 11}, "interband_ε2": {"0.5 eV": 34, "0.75 eV": 28, "1 eV": 28, "1.25 eV": 35, "1.5 eV": 21, "2 eV": 10, "3 eV": 5.6, "5 eV": 4.5}, "plasmonic_quality_−ε1/ε2_at_633_nm": 0.5, "colour_CIELAB": {"L*": 78, "a*": 0, "b*": 8, "C*": 8}, "sunlight_absorbed_by_an_opaque_piece_percent": 44, "daylight_through_a_10_nm_film_percent": 42, "width_of_hyperbolic_range_eV": 0.0, "absorption_of_a_small_sphere_in_water_um2_per_um3": {"400 to 700 nm": 33, "700 to 1350 nm": 6.5}, "mean_interband_ε2_from_800_to_2500_nm": 30}, "ground_state": {"method": "r²SCAN", "program": "dft", "energy_above_hull_meV_per_atom": 0, "magnetic_order": "none"}, "notes_on_the_results": {"notes": ["The free electrons' plasma energy is 2.25 eV (2.5 at 46° from c, 2.2 along b and 2.1 at 27° from a). The plasmon is given for light polarised in the direction in which the crystal conducts best. That polarisation's ε₁ first rises through zero at 1.01 eV, but with an ε₂ of 21 that is too damped to count as a plasmon. The lowest zero that is sharp, or has little loss, is the plasmon at 9.99 eV.", "Up to 8 eV, the mean ε₂ of the transitions between bands has a local peak of 37 at 1.2 eV. For light polarised in the direction in which the crystal conducts best, the ε₂ of the transitions between bands is already over 1 at 0.3 eV, the lowest energy that is looked at, so no onset is given. A clear window, in which it stays under 1 just above the plasmon, is looked for only where the plasmon lies under 5 eV.", "At 633 nm, by axis, ε is −11 + 9.7i at 30° from a, −5.3 + 12i along b and −0.17 + 11i at 50° from c. Depending on the polarisation, the reflectance runs from 44 to 70%, a contrast of 26 points.", "The absorption of a small sphere of it in water has no strong, clear peak between 0.5 and 5 eV, but rises to 96 μm² per μm³ by 5 eV. The sphere's plasmon needs ε₁ near −3.5 and a small ε₂.", "From 3.01 eV to 4.17 eV, ε₁ is negative for one polarisation and positive for another, and that is the widest of several such stretches. But to count as hyperbolic it has to be larger in size than ε₂ in both, and no such range is 0.05 eV wide. Within that stretch it comes nearest at 3.52 eV, where ε is −1.5 + 4.0i along b and 1.9 + 5.3i at 30° from c."]}, "run_times": {"this_property": ["r²SCAN single point with independent-particle optics (10 atoms, 175 k-points, 186 bands, k·p interpolation between the k-points): 56 s on 16 vCPUs (AMD EPYC)."]}}